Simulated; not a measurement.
{"formula": "Ba3GaAs3", "space_group": "Cmce", "property": "band gap", "method": {"name": "HSE06, without phonons or spin–orbit coupling, but for the values that name the coupling", "program": "dft", "known_error": "In our tests on 150 semiconductors to which it gave 1 to 4 eV, HSE06 missed the measured gap by 0.3 eV on average, and was up to about 1 eV too narrow in ionic ones."}, "notes": ["In our tests on 16 gaps under 4 eV, HSE06 with the coupling was 0.2 eV narrower than measured on average, and it can be 1 eV narrower in an ionic crystal."], "values": {"band_gap_eV": 1.1, "gap_type": "direct", "valence_top_at": "Γ", "conduction_bottom_at": "Γ", "least_direct_gap_eV": 1.1, "band_gap_with_spin_orbit_eV": 1.05}, "structure": {"cell": {"a": 19.939, "b": 6.829, "c": 13.324}, "sites": [["Ba", "8f", 0, 0.1783, 0.1494], ["Ba", "16g", 0.1748, 0.1925, 0.8708], ["Ga", "8d", 0.4153, 0, 0], ["As", "8f", 0, 0.2002, 0.4022], ["As", "16g", 0.1577, 0.1953, 0.6185]], "relaxed_in": "r²SCAN+rVV10", "starting_structure": "a calculated one from the Alexandria database"}, "ground_state": {"method": "r²SCAN+rVV10", "program": "dft", "energy_above_hull_meV_per_atom": 0, "band_gap_eV": 0.77, "magnetic_order": "none"}, "notes_on_the_results": {"notes": ["The gap with spin–orbit coupling is HSE06's, less the 0.05 eV that the coupling takes from the gap in r²SCAN on this structure."]}, "run_times": {"this_property": ["HSE06 single point with band energies (28 atoms, 12 k-points, bands at 3 k-points): 62 s on 32 vCPUs (Intel Xeon).", "r²SCAN single point (28 atoms, 12 k-points): 31 s on 4 vCPUs (Intel Xeon).", "r²SCAN single point (28 atoms, 48 k-points): 35 s on 16 vCPUs (Intel Xeon).", "r²SCAN single point with band energies, 2 runs (28 atoms, 45 k-points): 12 s (bands at 8 k-points) and 1.7 min (bands at 49 k-points) on 16 vCPUs.", "r²SCAN+SOC single point with band energies (28 atoms, 16 k-points, with a search for the band edges over many further k-points): 53 s on 16 vCPUs (AMD EPYC).", "Together these used 88 vCPU-minutes.", "Of these, the runs added for a study of the band edges with spin–orbit coupling (methods run: r²SCAN, r²SCAN+SOC) used 55 vCPU-minutes.", "A calculation may also rest on runs that weren't added for it."]}}